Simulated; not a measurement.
{"formula": "Tl2BeBr4", "space_group": "P2_1/m", "property": "refractive index and optical absorption", "method": {"name": "r²SCAN with spin–orbit coupling, by independent particles, with the shift that would give HSE06's gap without the coupling, and without excitons, local fields or phonons", "program": "dft", "known_error": "In our tests it missed 15 measured gaps of compounds of Tl, Pb or Bi by 0.4 eV on average, mostly too low, and eight refractive indices were 4% too high."}, "notes": ["Each transition is smeared by 0.1 eV, which limits how well an onset is placed.", "In our tests on five halides of Tl or Pb, HSE06's gap with the coupling was 0.4 to 1.0 eV narrower than the measured one.", "The remaining notes are on the crystal's structure and ground state.", "Without spin–orbit coupling, the gap in r²SCAN+rVV10 of a halide of Tl or Pb is typically about 10% too narrow.", "With spin–orbit coupling a gap in r²SCAN+rVV10 is usually too narrow, so it needn't be nearer the real one than the gap without."], "structure": {"cell": {"a": 6.712, "b": 7.054, "c": 9.334, "beta": 109.79}, "sites": [["Tl", "2e", 0.198, 0.25, 0.0308], ["Tl", "2e", 0.3166, 0.25, 0.5953], ["Be", "2e", 0.8187, 0.25, 0.2253], ["Br", "2e", 0.591, 0.25, 0.3455], ["Br", "2e", 0.6592, 0.25, 0.9749], ["Br", "4f", 0.0247, 0.0027, 0.2901]], "relaxed_in": "r²SCAN+rVV10", "starting_structure": "a guess, made by putting other elements into another crystal's structure, and relaxing or resizing it with learned potentials"}, "values": {"refractive_index_at_long_wavelengths": 2.1, "electronic_permittivity": 4.4, "refractive_index_at_589_nm": 2.18, "refractive_index_at_589_nm_by_polarisation": {"along b": 2.16, "at 3° from a": 2.18, "nearly perpendicular to the ab plane": 2.21}, "birefringence_at_long_wavelengths": 0.046, "birefringence_at_589_nm": 0.052, "abbe_number": 17, "onset_of_direct_absorption_at_1_per_μm_eV": 3.85, "onset_above_band_gap_eV": 0.08, "onset_of_direct_absorption_at_10_per_μm_eV": 4.26, "direct_absorption_at_589_nm_per_μm": 0, "efficiency_of_an_ideal_solar_cell_0.5_μm_thick_by_direct_absorption_percent": 0.1}, "ground_state": {"method": "r²SCAN+rVV10", "program": "dft", "energy_above_hull_meV_per_atom": 0, "magnetic_order": "none"}, "notes_on_the_results": {"notes": ["Every transition is moved up by 0.40 eV, which without the coupling would make the least direct gap 4.21 eV, as in HSE06. The coupling narrows r²SCAN's least direct gap by 0.36 eV, to 3.44 eV, which the shift makes 3.85 eV. It narrows r²SCAN's band gap by 0.35 eV, and the same change turns the 4.11 eV in HSE06 into 3.76 eV.", "The polarisations' onsets lie close together: their spread, from where one reaches 1 per μm to where all do, is 0.03 eV.", "Up to 11 eV, the mean ε₂, smoothed by 0.1 eV, has peaks of 5.7 at 5.4 eV, 5.9 at 6.7 eV and 4.1 at 10.7 eV.", "Without the coupling, by the same functional and shift, absorption would reach 1 per μm at 4.27 eV, which is 0.16 eV above its band gap of 4.11 eV; the spread between polarisations would be 0.10 eV; the index at 589 nm would be 2.14; the Abbe number would be 20.3; a film's efficiency would be 0.0%.", "The remaining notes are on the crystal's structure and ground state.", "An estimate puts this formula's other structure higher. It rests on a stored DFT result in the DFT code's r²SCAN, shifted by a fit to the scale of the DFT code's r²SCAN+rVV10. Only the shift depends on a structure that a learned potential relaxed."]}, "run_times": {"this_property": ["r²SCAN single point, 2 runs (14 atoms): 8 s (24 k-points) and 21 s (96 k-points) on 4 vCPUs (Intel Xeon).", "r²SCAN single point with band energies, 2 runs (14 atoms, 24 k-points): 9 s (bands at 36 k-points) and 27 s (bands at 86 k-points) on 16 vCPUs (Intel Xeon).", "r²SCAN single point with band energies (14 atoms, 24 k-points, bands at 10 k-points): 19 s on 4 vCPUs (Intel Xeon).", "HSE06 single point with band energies (14 atoms, 18 k-points, bands at 8 k-points): 16 s on 16 vCPUs (Intel Xeon).", "r²SCAN+SOC single point with band energies (14 atoms, 24 k-points, with a search for the band edges over many further k-points): 37 s on 16 vCPUs (Intel Xeon).", "r²SCAN+SOC single point with independent-particle optics (14 atoms, 80 k-points, 640-point k-mesh for the optics, 260 bands): 8.8 min on 16 vCPUs (Intel Xeon).", "r²SCAN single point with independent-particle optics (14 atoms, 80 k-points, 640-point k-mesh for the optics, 130 bands): 64 s on 16 vCPUs (Intel Xeon).", "r²SCAN single point with independent-particle optics (14 atoms, 48 k-points, 24-point k-mesh for the optics, 130 bands, k·p interpolation between the k-points): 2.0 min on 4 vCPUs (Intel Xeon).", "Together these used 3.2 vCPU-hours."]}}